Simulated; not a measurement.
{"film": "amorphous In–Ga–Zn oxide (In:Ga:Zn = 3:1:2)", "defect": "one added H", "method": "Plane-wave PAW DFT in VASP 6.6.1, with the potentials In_d, Ga_d_GW, Zn, O and H, at 450 eV, in a periodic amorphous cell of about 72 metal atoms, made self-consistent at the one k-point (¼, ¼, ¼). Each run begins with a rough one in PBEsol, which in a charged cell gives a BRMIX warning, as it starts from neutral atoms. Every run is a single point at a structure that r²SCAN relaxed in our DFT code, in a cell that a learned potential had quenched. A defect's structure is a minimum from a search about one site. It needn't be the lowest there, nor its charge the stable one. The cell has one defect for about 100 O, and a uniform background cancels any charge. Its O are matched to the perfect film's by the least movement, which also names any vacant site, and a distance from the defect is from the nearest of that site and its H. The O K edge is the absorption of X-rays by one O's 1s electron, in the dipole approximation, as the mean of three polarisations. The cell is made self-consistent, without spin, with a whole 1s electron or half of one taken from that O and from the cell, in the meta-GGA r²SCAN or LAK. With that density held, the empty levels are found at four special k-points. A line's energy is its level, plus the cost in total energy of the whole hole in the same functional, plus one constant for each method, which puts crystalline ZnO's highest peak at 537.6 eV, the median of seven published spectra, which span 1.1 eV. Lines are Gaussians, 1 eV wide at half height, and there are no vibrations or excitations of a second electron. Everything is for 528 to 548 eV. The edge is where the cross-section first reaches 0.25 Mb, the mean energy is weighted by it, and a peak is a maximum that stands out by 3% of the highest. An initial-state shift is the depth of r²SCAN's 1s level with no hole, less the mean in the perfect cell. For that, the levels of the half of the atoms that lie furthest from the defect are aligned with the perfect cell's. The O is the hydroxyl's, or at a vacancy the one within 4 Å whose level the vacancy changes most, up or down. It's compared with the O at the same site of the perfect film. A film's spectrum would be the mean over all its O. The initial-state shifts aren't corrected for the charged defect's periodic images or background. In, Ga and Zn count as bonded to O within 2.65, 2.35 and 2.5 Å, and to H within 2.45, 2.2 and 2.25, and H to O within 1.3.", "film's_making": "The film is modelled by 7 cubic, periodic and stoichiometric cells of 168 atoms, with no surface and no hydrogen of their own. A learned potential cooled each from a melt, at 10 K/ps from 1,900 to 700 K, at no pressure. 1 more of this film's cells was dropped for beginning to crystallise. r²SCAN relaxed the cells to zero pressure, though a cube keeps a shear stress of about 1 GPa, and aged them: it put a vacancy (neutral, and +2) or a proton at each O, or a hydride beside each metal atom, relaxed, undid that and relaxed again, and kept any form that was over 0.04 eV lower with no O–O or metal–metal bond. A wider search can still find lower ones. A sputtered or ALD film isn't made so, and its structure may differ.", "known_errors": "At three sites in r²SCAN with a whole hole, a 3×3×3 mesh in place of the four k-points changed the cross-section by 1% on average, and moved the edge and peaks by at most 0.1 eV, though a faint peak can come or go. No larger cell was tried, and no second code has repeated a spectrum.", "lab_check": "Six measured peaks of crystalline β-Ga₂O₃, In₂O₃ and Mg(OH)₂ were compared with our nearest ones. On the scale that we had fixed beforehand, from the highest peaks of ZnO and MgO, r²SCAN's with a whole hole were 1.0 eV off on average, or 30% of the peaks' spacing, which misses our bar of 15%. That matched different peaks of MgO, so after seeing the spectra we set the scale here on ZnO alone. On it the miss is 0.5 eV (15%) with a whole hole in either functional, which is no fresh test. Half a hole does as well on the oxides, but gives no separate first peak in the hydroxide. The heights weren't checked, and we found no measured spectrum of a film like these or of a defect.", "series": "O K edges: added H atoms in amorphous In–Ga–Zn oxide (In:Ga:Zn = 3:1:2)", "cell": {"name": "cell 3, site 78", "atoms_with_no_defect": "In36 Ga12 Zn24 O96", "side_Å": 13.04, "film's_density_g/cm³": 6.19}, "charge": "+1", "hydrogen_is": "a hydroxyl", "atoms_within_4_Å_of_the_defect_or_described_below,_by_their_numbers_in_this_cell,_xyz_in_Å": "H 168: 0.00 0.00 0.00; O 91: -0.47 0.56 0.65; O 72: -0.05 -0.73 -1.67; Zn 65: 0.59 2.32 0.42; In 10: -1.14 1.20 -2.08; In 7: -1.31 -0.55 2.25; In 35: -1.65 -1.94 -0.90; O 143: 0.44 2.37 -1.49; O 95: -2.80 -0.06 -1.45; O 164: -2.80 -1.49 0.89; Ga 40: 1.12 -0.88 -3.05; O 131: 2.14 2.11 1.59; O 110: 0.41 -0.04 3.50; O 97: -0.56 -3.53 0.02; O 102: 3.54 -0.61 0.14; Zn 66: -3.59 0.31 0.27; O 154: -0.52 -2.44 2.68; Zn 54: 1.67 -1.48 3.07; Ga 41: 1.48 1.47 3.28", "O": "atom 91", "is": "a hydroxyl's O", "neighbours_(and_how_many_O_each_metal_has)": "Zn at 2.07 Å (4 O), In at 2.12 Å (5 O); H at 0.981 Å", "from_the_defect_Å": 0.98, "in_the_perfect_film": "Zn at 1.96 Å (4 O), In at 2.07 Å (5 O), In at 2.34 Å (6 O)", "moved_from_there_Å": 0.52, "initial-state_shift_in_r²SCAN_eV": 0.63, "of_which_the_change_from_the_perfect_film_eV": 1.34, "absorption_in_the_perfect_film": {"cross-section_in_Mb_at_every_0.5_eV_from_528_eV": {"r²SCAN, whole hole": "0.00 0.00 0.01 0.03 0.10 0.20 0.31 0.41 0.55 0.72 0.81 0.73 0.64 0.64 0.73 0.80 0.87 0.89 0.82 0.71 0.57 0.49 0.49 0.44 0.38 0.38 0.36 0.34 0.35 0.38 0.40 0.41 0.40 0.37 0.35 0.34 0.32 0.33 0.35 0.38 0.37", "r²SCAN, half a hole": "0.00 0.00 0.02 0.06 0.14 0.24 0.35 0.46 0.63 0.76 0.77 0.72 0.68 0.73 0.81 0.90 1.02 1.09 1.11 0.95 0.73 0.68 0.64 0.55 0.52 0.49 0.43 0.40 0.42 0.47 0.50 0.48 0.43 0.41 0.39 0.38 0.38 0.39 0.42 0.41 0.40", "LAK, whole hole": "0.00 0.00 0.01 0.04 0.11 0.21 0.30 0.42 0.59 0.76 0.80 0.69 0.60 0.61 0.71 0.79 0.87 0.88 0.78 0.65 0.53 0.47 0.48 0.43 0.38 0.38 0.36 0.35 0.35 0.37 0.39 0.39 0.38 0.36 0.35 0.32 0.31 0.32 0.34 0.36 0.35"}, "peaks_in_eV_(and_Mb)": {"r²SCAN, whole hole": "533.0 (0.81), 536.4 (0.90), 543.3 (0.41)", "r²SCAN, half a hole": "532.7 (0.78), 536.9 (1.11), 543.0 (0.50)", "LAK, whole hole": "532.8 (0.81), 536.3 (0.89), 543.1 (0.39)"}, "edge_eV": {"r²SCAN, whole hole": 530.73, "r²SCAN, half a hole": 530.55, "LAK, whole hole": 530.71}, "mean_energy_eV": {"r²SCAN, whole hole": 538.08, "r²SCAN, half a hole": 538.16, "LAK, whole hole": 538.02}}, "absorption_with_the_defect": {"cross-section_in_Mb_at_every_0.5_eV_from_528_eV": {"r²SCAN, whole hole": "0.00 0.00 0.00 0.00 0.00 0.00 0.00 0.02 0.08 0.16 0.25 0.35 0.51 0.68 0.84 0.88 0.88 0.94 0.98 1.16 1.43 1.41 1.03 0.67 0.48 0.44 0.48 0.50 0.46 0.41 0.39 0.38 0.40 0.42 0.41 0.39 0.39 0.37 0.36 0.36 0.38", "r²SCAN, half a hole": "0.00 0.00 0.00 0.00 0.00 0.00 0.01 0.04 0.09 0.17 0.26 0.34 0.44 0.54 0.61 0.65 0.73 0.79 0.80 0.88 1.08 1.36 1.49 1.19 0.82 0.75 0.74 0.73 0.68 0.60 0.53 0.52 0.55 0.55 0.54 0.51 0.46 0.42 0.41 0.43 0.45", "LAK, whole hole": "0.00 0.00 0.00 0.00 0.00 0.00 0.00 0.02 0.08 0.15 0.23 0.34 0.54 0.74 0.89 0.89 0.85 0.89 0.94 1.08 1.33 1.36 1.03 0.68 0.49 0.43 0.46 0.49 0.47 0.42 0.40 0.39 0.39 0.41 0.41 0.39 0.37 0.36 0.36 0.36 0.37"}, "peaks_in_eV_(and_Mb)": {"r²SCAN, whole hole": "538.2 (1.48), 541.4 (0.50)", "r²SCAN, half a hole": "538.9 (1.49)", "LAK, whole hole": "535.2 (0.91), 538.3 (1.40), 541.5 (0.49)"}, "edge_eV": {"r²SCAN, whole hole": 533.0, "r²SCAN, half a hole": 532.96, "LAK, whole hole": 533.09}, "mean_energy_eV": {"r²SCAN, whole hole": 539.23, "r²SCAN, half a hole": 539.89, "LAK, whole hole": 539.22}}, "change_from_the_perfect_film_eV": {"edge": {"r²SCAN, whole hole": 2.27, "r²SCAN, half a hole": 2.4, "LAK, whole hole": 2.37}, "mean energy": {"r²SCAN, whole hole": 1.15, "r²SCAN, half a hole": 1.73, "LAK, whole hole": 1.2}}, "run_times": ["r²SCAN ground state, with core levels and field gradients, in VASP, 2 runs (168 to 169 atoms): 530 to 730 s each on 16 vCPUs (Intel Xeon).", "r²SCAN single point with a core hole, and its absorption at that density, in VASP, 2 runs (168 to 169 atoms): 1,636 to 2,243 s each on 16 vCPUs (AMD EPYC, Intel Xeon).", "r²SCAN single point with half a core hole, and its absorption at that density, in VASP, 2 runs (168 to 169 atoms): 1,767 to 2,724 s each on 16 vCPUs (AMD EPYC, Intel Xeon).", "LAK single point with a core hole, and its absorption at that density, in VASP, 2 runs (168 to 169 atoms): 2,645 to 3,584 s each on 16 vCPUs (AMD EPYC, Intel Xeon).", "LAK ground state, with core levels and field gradients, in VASP, 2 runs (168 to 169 atoms): 500 to 843 s each on 16 vCPUs (Intel Xeon)."]}